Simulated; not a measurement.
{"formula": "BaFeZnGa2", "space_group": "P4/mmm", "property": "magnetocrystalline anisotropy and orbital moments", "method": {"name": "r²SCAN with spin–orbit coupling, in the projected form, by second variation, summed by tetrahedra", "program": "dft", "known_error": "On 20 ferromagnetic metals in our tests, given their measured structures and orders, it had the measured easy direction for 16 and the anisotropy constant within a factor of two for 10, but another order can reverse its sign. r²SCAN has no unique form for spins that can tilt. On 60 random magnets with small cells, in the DFT code but with smearing, older PAW data and coarser k-meshes, the spin–orbit part in its multicollinear form, which we trust less, differed from the projected form's by a median of 21%, and had the other sign for 6. In the projected form, second variation came within 10% of self-consistent runs for 56 of the 58 of those that had both."}, "notes": ["The anisotropy is for 0 K, and includes the dipolar energy. We haven't tested the orbital moments against measurements.", "The remaining notes are on the crystal's structure and ground state.", "r²SCAN puts the magnetic metals Cr, Fe and Co too low in energy beside many of their compounds, so one that has been made can seem unstable, most of all where that element is among its competing phases.", "r²SCAN can give a metal moments that are too large, or that the real one lacks, and can choose the wrong order."], "values": {"anisotropy_constant_MJ_per_m3": 0.053, "anisotropy_energy_meV_per_magnetic_atom": 0.036, "easy_axis": "c", "direction_is_clear_of_the_k_point_error": true, "orbital_moments_μB": {"spins along c": {"Fe": 0.046}, "spins along a": {"Fe": 0.047}}}, "structure": {"cell": {"a": 4.713, "c": 4.872}, "sites": [["Ba", "1a", 0, 0, 0], ["Fe", "1d", 0.5, 0.5, 0.5], ["Zn", "1c", 0.5, 0.5, 0], ["Ga", "2e", 0, 0.5, 0.5]], "relaxed_in": "r²SCAN", "starting_structure": "a calculated one from the Alexandria database"}, "ground_state": {"method": "r²SCAN", "program": "dft", "energy_above_hull_meV_per_atom": 132, "magnetic_order": "antiferromagnetic"}, "notes_on_the_results": {"notes": ["In the calculated order, spins are opposed in all of the Fe–Fe pairs at 4.71 Å and in all at 4.87 Å. The real crystal's pattern can be another.", "Spin–orbit coupling is added to the collinear state by second variation. In r²SCAN the spin moments within atomic spheres are Fe ±2.07 μB.", "The easy axis is c. Spins at right angles to it, along a, cost 0.0358 meV per magnetic atom more, so K = 0.053 MJ/m³, to within about 0.001 from the k-points and how they are summed.", "In meV per magnetic atom, the energy along a less that along c is made of +0.0364 from spin–orbit coupling in second variation with smearing, −0.0009 from removing the smearing and +0.0003 from the dipolar fields between the atoms (without a sample's shape). Half the change in each element's spin–orbit energy is Ba +0.0085, Fe −0.0022, Zn +0.0525, Ga −0.0245. That splits what two elements cause together equally between them, and would add up to the first part if second order were exact.", "Orbital moments are means over a site's atoms, projected on orthogonalised (Löwdin) atomic orbitals, in second variation, and positive where parallel to the atom's spin.", "The dipolar part is summed over the spin density of the run without spin–orbit coupling. It leaves out each atom's field on itself, taking an atom to be all the points that lie nearest to it. With touching spheres as the atoms, it would be +0.0005 meV per magnetic atom, in place of +0.0003.", "In its projected form, r²SCAN sees the spin density only along the direction that is being tested, so a tilt of the spins away from that direction has no exchange field.", "The finest k-mesh has 1,728 points. The directions' energies are summed on it by tetrahedra, which have no smearing but converge more slowly with the k-mesh. The density, the spin and orbital moments and the elements' shares have a Gaussian smearing of 0.1 eV. The PAW data and the cutoff, of 561 eV, are the defaults of the DFT code."]}, "run_times": {"this_property": ["r²SCAN single point (10 atoms, 6×6×6 k-mesh, spin-polarised): 20 s on 4 vCPUs (Intel Xeon).", "NumPy and SciPy, dipolar sum over the spin density: 4 s on 4 vCPUs (Intel Xeon).", "r²SCAN single point with force-theorem magnetic anisotropy, continued from the converged state (10 atoms, 6×6×6 k-mesh, 12×12×12 k-mesh for the non-self-consistent bands, spin-polarised): 3.6 min on 4 vCPUs (Intel Xeon).", "Together these used 16 vCPU-minutes."]}}